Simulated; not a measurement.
{"formula": "K3GaO3", "space_group": "C2/m", "property": "relaxed structure and formation energy", "method": {"name": "r²SCAN", "program": "dft", "known_error": "On oxides and halides in our tests, it missed measured formation enthalpies by 0.07 eV per atom and volumes by 1% on average. Its competing phases and elements may have used any of our builds. Put on one zero, their energies agreed within 0.13 meV per atom in nine of ten, but about one magnetic run in fifty ended in another state."}, "notes": ["A learned potential took the relaxation's first steps, and DFT finished it. No distortion of lower symmetry was looked for, except any that an order of spins or orbitals brings, so the crystal may be unstable against one.", "The hull is built from a list of measured and predicted phases of these elements, in the same method. Most of those were relaxed by a learned potential and then loosely by DFT, which in a few left the potential's cell as it was.", "A label such as K1 counts that element's sites, in the structure's order.", "The formation energy is relative to bcc K, α-Ga and O₂ molecules.", "Our list of phases has no other structure of this formula, so none was compared.", "The gap in r²SCAN is typically 20 to 30% too narrow, by our tests."], "values": {"formation_energy_eV_per_atom": -1.777, "energy_above_hull_meV_per_atom": 0, "cohesive_energy_eV_per_atom": 3.76, "band_gap_eV": 3.33, "gap_is_direct": true, "least_direct_gap_eV": 3.33, "density_g_per_cm3": 3.15, "volume_Å3_per_atom": 17.69, "magnetic_order": "none", "dimensions_of_bonding": 3, "is_polar": false, "nearest_neighbours_Å": {"Ga–O": 1.83, "K–O": 2.54}, "neighbours": {"K1": "6 O (2 at 2.67, 2 at 2.88 and 2 at 3.04 Å)", "K2": "6 O (2 at 2.74, 2 at 2.76 and 2 at 3.16 Å) and 2 Ga at 3.18 Å", "K3": "5 O (1 at 2.54, 2 at 2.77 and 2 at 2.85 Å) [distorted KO₅ square pyramid]", "Ga": "4 O (2 at 1.83 and 2 at 1.92 Å) [GaO₄ tetrahedron, angles 89 to 116°]", "O1": "2 Ga at 1.92 Å (91° apart) and 5 K (1 at 2.54, 2 at 3.04 and 2 at 3.16 Å)", "O2": "1 Ga at 1.83 Å and 6 K at 2.67 to 2.88 Å"}, "shortest_distances_of_other_pairs_Å": {"Ga–Ga": 2.75, "K–K": 2.88}, "lowest_mixture_of_other_formulas": [{"formula": "K5GaO4", "space_group": "Pbca", "share_of_atoms": 0.714, "formation_energy_eV_per_atom": -1.622, "structure_is_by_analogy": true}, {"formula": "KGaO2", "space_group": "Pbca", "share_of_atoms": 0.286, "formation_energy_eV_per_atom": -2.046, "structure_is_from": "the Materials Project"}], "energy_above_that_mixture_meV_per_atom": -34}, "structure": {"cell": {"a": 7.108, "b": 11.042, "c": 6.453, "beta": 101.98}, "sites": [["K", "4g", 0, 0.1918, 0], ["K", "4h", 0, 0.2593, 0.5], ["K", "4i", 0.3735, 0, 0.1481], ["Ga", "4i", 0.1706, 0, 0.6471], ["O", "4i", 0.0978, 0, 0.3427], ["O", "8j", 0.2074, 0.3632, 0.2342]], "relaxed_in": "r²SCAN", "before_relaxation": {"source": "a calculated one from the Materials Project", "space_group": "C2/m", "cell": {"a": 7.118, "b": 11.05, "c": 6.464, "beta": 101.9}, "sites": [["K", "4g", 0, 0.1922, 0], ["K", "4h", 0, 0.2589, 0.5], ["K", "4i", 0.3731, 0, 0.1474], ["Ga", "4i", 0.171, 0, 0.6473], ["O", "4i", 0.0981, 0, 0.3429], ["O", "8j", 0.2072, 0.3628, 0.2334]]}}, "notes_on_the_results": {"notes": ["Through its 4 O, Ga shares an edge with 1 Ga. That count leaves out K.", "The relaxed crystal is itself among the listed phases, one from the Materials Project, and the Materials Project or the COD lists a sample in its space group.", "No moments survive from a start with parallel spins.", "The band gap is direct, at Γ."]}, "run_times": {"relaxation_and_ground_state": ["r²SCAN single point, 2 runs (14 atoms): 18 s (36 k-points, spin-polarised) and 25 s (160 k-points) on 4 vCPUs (AMD EPYC).", "r²SCAN relaxation (14 atoms, 36 k-points, 3 steps): 12 s on 4 vCPUs (AMD EPYC).", "r²SCAN single point with band energies (14 atoms, 36 k-points, bands at 75 k-points): 7 s on 16 vCPUs (AMD EPYC).", "r²SCAN single point with band energies (14 atoms, 36 k-points, bands at 10 k-points): 8 s on 4 vCPUs (AMD EPYC).", "Together these used 6.1 vCPU-minutes."]}}